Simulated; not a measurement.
{"step": "Cu(dmap)* → Cu* + dmap*", "abbreviations": {"dmap": "1-dimethylamino-2-propoxide, C5H12NO"}, "face": "θ-CuAl₂(101)", "about": "Part of a network of reactions for the thermal atomic layer deposition of CuAl2 on itself. The slab was cut from the crystal at rev-vdW-DF2's lattice (a = 6.044, c = 4.870 Å), and is 6.3 Å thick, with its lowest 42% of atoms held and Al and Cu outermost. In rev-vdW-DF2 its surface energy is 20% above that of the lowest face that was tried, (001), at chemical potentials midway between those of the film's equilibria with its two neighbouring solids. In rev-vdW-DF2's tests of this slab with Cl, CO and an adatom, a finer k-mesh than the energies' moved an energy of adsorption by up to 0.03 eV (2.5%), a wider cell (where the site was the same) by 0.01 eV (1.1%), and more held layers by 0.11 eV (10.4%), where the percentages are of those energies' mean size. By rev-vdW-DF2's static energies this ending would take up more Al even at the film's Al-poor limit, so a lone fragment here binds to a face that would probably be partly covered. The film is taken to be this form of the crystal, though it may grow in another, or be amorphous.", "method": "Plane-wave PAW DFT in our DFT code. rev-vdW-DF2 made the structures and vibrations, from starts that learned potentials proposed, and r²SCAN+rVV10, optB88-vdW and RPBE are single points on those structures. optB88-vdW is close kin to rev-vdW-DF2, so their agreement shows little, and RPBE has no dispersion, so it binds large fragments too weakly. A star marks what is adsorbed. Each fragment is alone in its cell on a clean face, where a film that grows is crowded and rough. Energies are electronic, with no zero-point energy unless they say so. The slab is Al48Cu24, with its lowest 30 atoms held, in a cell of 1.41 nm² by 25 Å, with a dipole correction. Its k-mesh is 2×2 shifted for structures and 3×3 shifted for energies, which are extrapolated from a Gaussian smearing of 0.2 eV. Each energy had a search for lower electronic states. rev-vdW-DF2's also tested for a magnet, and the other methods have spin only where it found one. Wavenumbers are with the slab held still, so by the reduced mass the stretch of a bond to one of its atoms is too low, by up to about half where that atom is much the lighter. Reactants and products are each at their lowest found, and apart, from runs that aren't among those timed here. Atoms count as bonded within 1.22 times the sum of their covalent radii plus 0.1 Å, and hollows of different stacking aren't told apart.", "search": "The learned potential PET-MAD began 32 scans, and refined the lowest, which it also tried at 24 other places. Another learned potential climbed from 32 copies of the lowest tops. DFT tried 4 of the lowest paths, and a lower one may exist. Moves between sites and conformers are taken to be faster than the step. One calculator jumped between all these structures, which is the likely cause of any warning on its trajectory's energy.", "known_errors": ["Against 15 barriers of small molecules on Ru, Rh, Ir and NiAl, derived from measurements (three are those of functionals that match molecular beams, one of them RPBE), the mean absolute error was 0.41 eV (46% of the mean size) in rev-vdW-DF2, 0.50 (55%) in r²SCAN+rVV10, 0.35 (39%) in optB88-vdW and 0.16 (18%) in RPBE. On average rev-vdW-DF2 put the 7 from the gas 0.56 eV (77%) too low, the 5 splittings on the surface 0.29 eV (31%) too low and the 3 recombinations 0.28 eV (22%) too high. In rev-vdW-DF2, 29 differences between them of over 0.2 eV (0.87 on average) were 58% off, and 86% had the right sign. So rev-vdW-DF2 missed our pass mark (0.2 eV and 25%, with differences under 50% off and 85% right in sign). RPBE met it. Trends between faces are barely tested. No measured case had a halogen, a precursor or a large ligand, or was on Mo or a silicide.", "In all 26 whole reactions that were checked against tabulated enthalpies (of metal halides, carbonyls and RuO₄), all four methods put the way from the gaseous precursor to the film too far uphill, by a mean 1.6 to 1.9 eV a molecule (47% to 57% of the mean size). Their spread doesn't show this error, and how it's shared among the steps is unknown.", "A random 162 steps were searched again on PET-MAD alone, about three times as hard and from another seed. In rev-vdW-DF2 its top was over 0.1 eV lower (about 14% of a typical barrier) in 24, and that much higher in 11. Only 10 of the lower ones were converged saddles that lead to the products, and those were at most 0.5 eV lower.", "As a test of the program alone, VASP made r²SCAN+rVV10 single points on the same structures for 1099 steps of smaller fragments without spin. Its barriers differed from our DFT code's by a mean 0.004 eV (0.6% of their mean size), and by at most 0.03."], "outcome": "The top is a saddle that was converged on DFT's forces, with a negative curvature along its mode. DFT relaxations from its two sides gave the structures before and after it. Those could stop at 0.05 eV/Å, so either may be a shelf and no true minimum.", "top_above_the_reactants_eV": {"rev-vdW-DF2": 0.39, "r²SCAN+rVV10": 0.52, "optB88-vdW": 0.35, "RPBE": 0.31, "range": "0.21 eV, 54% of their mean size (0.17 eV without RPBE)"}, "reaction_energy_eV": {"rev-vdW-DF2": -0.17, "r²SCAN+rVV10": -0.01, "optB88-vdW": -0.21, "RPBE": -0.08, "range": "0.20 eV, 170% of their mean size (0.20 eV without RPBE)", "signs": "too near zero to tell"}, "rates": {"about": "By transition-state theory, at kT/h over the highest in free energy of the top and the two sides, with no tunnelling, diffusion or count of equivalent paths. Where two fragments meet, a constant is per site, and is to be multiplied by both coverages. The adsorbate's atoms vibrate harmonically on a rigid slab, with imaginary modes and those under 50 cm⁻¹ raised to that, which understates the entropy of what is loosely bound.", "°C": [200, 300, 400], "forward": {"rev-vdW-DF2_zero_point_change_to_the_top_eV": -0.03, "rev-vdW-DF2_prefactor_over_the_top_at_300_°C_per_s": "4.9e+12", "log10_rate_constant_per_s": {"rev-vdW-DF2": [8.9, 9.5, 10.0], "r²SCAN+rVV10": [7.4, 8.3, 9.0], "optB88-vdW": [9.3, 9.9, 10.3], "RPBE": [9.7, 10.2, 10.6], "range": [2.3, 1.9, 1.6], "range_without_RPBE": [1.9, 1.6, 1.3]}}, "backward": {"rev-vdW-DF2_zero_point_change_to_the_top_eV": -0.02, "rev-vdW-DF2_prefactor_over_the_top_at_300_°C_per_s": "6.1e+12", "log10_rate_constant_per_s": {"rev-vdW-DF2": [7.1, 8.1, 8.8], "r²SCAN+rVV10": [7.3, 8.3, 9.0], "optB88-vdW": [7.0, 8.1, 8.8], "RPBE": [8.8, 9.6, 10.0], "range": [1.8, 1.5, 1.2], "range_without_RPBE": [0.3, 0.2, 0.2]}}}, "in_rev-vdW-DF2": {"apart": {"Cu(dmap)*": "Cu to 5 Al and 1 Cu; O to 1 Al and 1 Cu", "Cu*": "Cu to 5 Al and 1 Cu", "dmap*": "O to 2 Al; N to 1 Al"}, "along_the_path": {"before": {"eV_against_the_top_on_the_structures_mesh": -0.4, "parting_Cu1–N12_Å": 2.14, "bonded": "Cu to 4 Al and 1 Cu; O to 1 Al and 1 Cu"}, "top": {"eV_against_the_top_on_the_structures_mesh": 0.0, "parting_Cu1–N12_Å": 2.96, "bonded": "Cu to 5 Al and 1 Cu; O to 1 Al and 1 Cu"}, "after": {"eV_against_the_top_on_the_structures_mesh": -0.35, "parting_Cu1–N12_Å": 3.8, "bonded": "Cu to 5 Al and 1 Cu; O to 1 Al and 1 Cu; N to 1 Al"}}, "at_the_top": {"bonds_to_the_slab_Å": {"Cu1–Al(s)": [2.33, 2.46, 2.56, 2.56, 2.61], "Cu1–Cu(s)": [2.52], "O8–Al(s)": [1.79], "O8–Cu(s)": [2.09]}, "own_bonds_Å": {"C2–C6": 1.52, "C6–O8": 1.43, "C6–C9": 1.53, "C9–N12": 1.47, "N12–C13": 1.47, "N12–C17": 1.47}, "bader_charge_e": -1.94, "bader_charges_e": {"Cu1": -1.14, "C2": 0.02, "C6": 0.51, "O8": -1.33, "C9": 0.31, "N12": -0.99, "C13": 0.31, "C17": 0.31}, "work_function_eV": {"clean": 4.6, "with_it": 3.75}, "d_band_centre_of_the_bonded_atoms_when_clean_eV": -3.3, "largest_move_of_a_slab_atom_Å": 0.29, "wavenumbers_cm-1": "12i 36 60 81 118 126 138 143 162 184 220 241 253 265 285 373 403 412 480 503 561 819 856 907 929 1011 1022 1062 1071 1081 1114 1147 1185 1238 1258 1296 1318 1351 1359 1391 1410 1425 1427 1430 1439 1442 1445 1450 2850 2858 2871 2893 2934 2946 2971 2988 3006 3011 3013 3027", "structure_Å": "Cu1 0.00 0.00 0.17; C2 -2.62 -4.17 3.08; H3 -2.53 -4.34 4.16; H4 -3.67 -3.92 2.84; H5 -2.37 -5.11 2.56; C6 -1.69 -3.06 2.63; H7 -0.65 -3.35 2.87; O8 -1.78 -2.88 1.21; C9 -2.03 -1.73 3.30; H10 -3.09 -1.50 3.08; H11 -1.93 -1.83 4.40; N12 -1.21 -0.62 2.79; C13 0.17 -0.73 3.26; H14 0.64 -1.64 2.87; H15 0.75 0.13 2.89; H16 0.22 -0.74 4.37; C17 -1.79 0.67 3.18; H18 -1.17 1.48 2.77; H19 -1.85 0.77 4.28; H20 -2.80 0.76 2.75; Al(s) 0.41 0.45 -2.08; Al(s) 1.43 -2.02 -0.66; Al(s) -1.65 1.81 -0.60; Cu(s) 2.47 0.29 -0.26; Al(s) -2.03 -1.39 0.26; Al(s) 1.05 2.33 0.03; Cu(s) -0.57 -3.74 -0.26"}}, "run_times": ["a search for a fragment's poses with the learned potential PET-MAD (92 atoms): 651 s on 16 vCPUs (Intel Xeon).", "a search for a step's saddles with the learned potential PET-MAD (92 atoms): 769 s on 16 vCPUs (AMD EPYC).", "rev-vdW-DF2 search for a saddle and its ends in our DFT code, with the learned potential PET-MAD choosing the steps, 2 runs (92 atoms): 473 to 3,381 s each on 16 vCPUs (AMD EPYC, Intel Xeon).", "rev-vdW-DF2 relaxation of a slab in our DFT code (72 atoms): 53 s on 16 vCPUs (Intel Xeon).", "rev-vdW-DF2 single point on a slab in our DFT code, with a search for lower electronic states, 3 runs (72 to 92 atoms): 18 to 670 s each on 16 vCPUs (AMD EPYC, Intel Xeon).", "r²SCAN+rVV10 single point on a slab in our DFT code, with a search for lower electronic states, 2 runs (72 to 92 atoms): 242 to 322 s each on 16 vCPUs (AMD EPYC, Intel Xeon).", "optB88-vdW single point on a slab in our DFT code, with a search for lower electronic states, 2 runs (72 to 92 atoms): 32 to 232 s each on 16 vCPUs (Intel Xeon).", "RPBE single point on a slab in our DFT code, with a search for lower electronic states, 2 runs (72 to 92 atoms): 27 to 35 s each on 16 vCPUs (AMD EPYC).", "searches for saddles and their ends with a learned potential, and not DFT (92 atoms): 51 s on one shared H100.", "rev-vdW-DF2 force constants of an adsorbate by finite differences in our DFT code, 4 runs (92 atoms): 363 to 816 s each on 16 vCPUs (AMD EPYC, Intel Xeon)."]}